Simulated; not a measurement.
{"material": "amorphous SiO₂/largely crystalline HfO₂ with an oxide layer of 50% B and 50% Ce", "family": "dipole layers between amorphous silica and largely crystalline hafnia", "design": {"dopant": "B", "codopant": "Ce", "share": 50}, "added_cations_1e14_per_cm2": {"B": 3.63, "Ce": 3.63}, "method": "Learned potentials made this structure. NEP89 quenched the two films, and PET-MAD relaxed them, and then, with every mass set to 25 u, melted the middle of the stack at 5000 K, held it at 3200 K for 4.5 ps, cooled it to 1400 K in 9 ps and then to 100 K, and relaxed it. r²SCAN at 500 eV (PAW, Γ point, dipole correction) then relaxed it for up to 12 steps, towards 0.12 eV/Å. Atoms tagged 0 stayed where the potentials put them, and those tagged 2 moved as one body. The undoped stacks' and crystalline oxides' values were calculated beforehand in the DFT code, with the same PAW files. A threshold shift is the vacuum step of a blank, which is the same stack with a layer of HfO₂, less this stack's.", "check_against_measurements": "This method missed its check: for six elements, differences between mean shifts were 0.32 V off, where 0.25 was allowed and predicting no change gives 0.44. That supports a large change's direction, and not its size. The other quantities are unchecked. No measured shift was compared for B. No measured shift was compared for Ce.", "limits": "There is no silicon channel, gate metal or fixed charge, and the layer was put at the interface by hand. The potentials have no explicit long-range electrostatics. PET-MAD's energies favour large dipoles more than r²SCAN's do, so it probably exaggerates differences between layers. The slab's free faces can set its gap. The melt's height is fixed by an assumed volume for each oxide, which the added thickness mostly repeats.", "note": "This is one small glass. Its step scatters from glass to glass by 0.6 to 1.2 V, depending on the layer, so only the mean of many is a prediction. A state's shares are as the DFT code divides it among the atoms, and another division would give other shares.", "zero_of_the_shifts": "The blank only adds HfO₂ to HfO₂, which should shift nothing, yet its vacuum step lies 0.26 ± 0.05 V from that of the stack with no layer, for an unknown cause. So the zero of these shifts is unsure by about that much, and those from the blank were mostly more negative than the measured ones.", "threshold_shift_of_all_cells_V": {"mean": -0.518, "standard_error": 0.064, "cells": 124, "mean_from_the_stack_with_no_layer": -0.257}, "r2SCAN": {"vacuum_step_hafnia_less_silica_eV": -0.296, "slab_gap_eV": 0.862, "highest_filled_state_shares": {"O": 0.94, "Si": 0.0, "Hf": 0.04, "Ce": 0.02, "B": 0.0}, "lowest_empty_state_shares": {"O": 0.04, "Si": 0.0, "Hf": 0.0, "Ce": 0.95, "B": 0.0}, "threshold_shift_V": -1.073, "largest_force_left_eV_per_angstrom": 0.071, "dopants": {"B": {"effective_coordination_number": 2.73, "oxygen_bond_angstrom": 1.348, "share_of_its_oxygens_on_Si": 0.27, "share_of_its_oxygens_on_Hf": 0.73}, "Ce": {"effective_coordination_number": 5.05, "oxygen_bond_angstrom": 2.229, "share_of_its_oxygens_on_Si": 0.43, "share_of_its_oxygens_on_Hf": 0.7}}, "Si_O_Si_bridges": 39, "oxygens_on_one_Si": 18, "O_O_bonds": 0}, "structure_from_the_learned_potentials": {"cell_angstrom": [10.5, 10.5, 29.0], "elements": "O O Si O O O O Si Si O O Si O O O Si O O Si Si Si O O Si O O O Si O O Si Si O O O O O Si Si O O O Si Si O O Si O O Si O O O O O O O O O Si O Si Si O O O O Si Si O O Si Hf O O O Hf Hf O O O Hf O Hf O Hf Hf O O Hf Hf O O O O Hf O O O O Hf Hf O Hf Hf O O O O O O O O O Hf Hf Hf Hf O O O O O Hf O O Hf O O O O Hf O O O Hf Hf O O O Hf O O O O Ce O O O O O O O Ce B O O B Ce O B O O O Ce B", "tags": "1000101110101100011011011111001100111011010100010001010111100101000010001122121211112122222221222112121221121122111212221221111111121222112212211111111111111111111111", "positions_angstrom": [[1.959, 4.148, 11.082], [0.514, 7.755, 7.973], [7.578, 5.099, 6.012], [5.448, 2.96, 7.366], [0.244, 4.872, 12.994], [6.96, 9.418, 5.794], [8.072, 7.783, 11.626], [9.371, 4.003, 13.146], [2.768, 0.452, 9.472], [1.35, 4.02, 5.427], [10.446, 8.576, 11.32], [0.034, 3.964, 6.412], [1.426, 1.173, 9.987], [6.004, 9.377, 11.414], [3.249, 5.728, 5.658], [6.077, 6.374, 8.265], [7.47, 6.648, 5.438], [9.81, 6.568, 9.722], [1.597, 3.974, 12.657], [3.808, 7.034, 6.422], [5.426, 5.939, 11.295], [8.045, 4.883, 13.45], [5.039, 7.69, 5.593], [8.572, 1.297, 16.759], [2.791, 4.392, 13.622], [8.535, 8.996, 9.366], [7.053, 1.444, 16.228], [6.503, 4.406, 13.477], [6.71, 7.757, 7.698], [0.316, 5.029, 7.603], [7.987, 0.044, 9.184], [4.63, 10.112, 11.852], [4.504, 6.445, 7.796], [2.979, 3.756, 7.499], [1.41, 5.571, 16.214], [3.602, 10.267, 10.658], [0.62, 3.962, 18.103], [4.164, 3.02, 8.323], [9.206, 7.936, 10.454], [1.618, 8.653, 13.475], [4.05, 3.232, 5.175], [2.009, 5.939, 9.249], [5.555, 2.891, 5.76], [0.132, 8.874, 12.944], [9.461, 0.794, 8.606], [3.743, 1.508, 8.731], [9.966, 0.881, 7.076], [7.982, 0.781, 10.599], [0.534, 10.145, 6.764], [2.902, 4.169, 5.907], [2.411, 9.718, 8.503], [6.172, 6.215, 9.867], [6.595, 4.036, 5.247], [5.856, 4.528, 11.978], [0.008, 2.388, 6.8], [5.63, 8.604, 19.446], [5.631, 4.833, 14.71], [3.834, 6.058, 11.074], [5.809, 6.987, 12.455], [0.559, 6.25, 8.614], [9.084, 4.483, 5.846], [6.741, 8.303, 12.414], [1.488, 8.949, 7.417], [4.144, 4.021, 9.608], [8.576, 0.774, 6.266], [6.12, 1.372, 5.584], [6.996, 5.216, 7.547], [7.029, 0.372, 6.52], [2.966, 5.029, 10.191], [2.605, 8.134, 6.531], [6.599, 0.377, 8.145], [6.583, 7.89, 6.074], [1.89, 9.058, 18.311], [10.332, 0.028, 12.925], [6.542, 5.538, 23.817], [1.623, 0.29, 22.011], [4.479, 0.134, 19.596], [2.734, 9.037, 22.293], [9.599, 0.656, 15.678], [9.4, 3.788, 21.813], [9.271, 5.599, 16.003], [4.398, 7.094, 19.748], [8.289, 9.131, 20.149], [4.267, 3.905, 19.47], [4.1, 2.04, 23.781], [0.423, 1.314, 14.398], [0.148, 0.286, 23.398], [4.153, 0.29, 21.817], [9.348, 2.039, 23.772], [2.737, 2.039, 22.302], [7.984, 5.537, 22.289], [9.347, 5.542, 23.768], [6.544, 9.033, 23.818], [3.615, 10.347, 17.842], [1.291, 2.038, 23.825], [5.399, 0.284, 23.402], [4.15, 3.787, 21.818], [8.555, 7.506, 18.031], [1.527, 8.965, 16.308], [6.869, 3.785, 22.01], [1.73, 5.654, 18.41], [5.397, 7.284, 23.396], [9.669, 3.049, 14.467], [5.398, 3.786, 23.403], [7.986, 2.037, 22.295], [0.309, 5.643, 19.91], [0.57, 7.338, 18.065], [1.62, 3.788, 22.012], [3.396, 4.515, 17.788], [9.095, 2.758, 17.259], [9.398, 7.286, 21.806], [6.87, 0.286, 22.008], [7.211, 8.847, 16.243], [6.779, 8.924, 13.905], [10.471, 4.044, 16.224], [0.145, 3.787, 23.401], [5.216, 1.066, 16.846], [2.734, 5.539, 22.295], [1.29, 5.54, 23.819], [9.402, 0.291, 21.81], [6.157, 0.224, 18.445], [4.148, 7.285, 21.811], [6.543, 2.034, 23.822], [7.28, 9.057, 18.331], [8.333, 1.972, 20.179], [4.89, 2.198, 18.658], [9.744, 0.338, 19.767], [1.192, 0.591, 18.668], [5.467, 5.446, 19.472], [8.282, 5.594, 20.175], [3.12, 7.318, 18.237], [0.145, 7.287, 23.393], [9.137, 3.105, 11.82], [1.617, 7.288, 22.001], [4.1, 9.035, 23.768], [7.984, 9.036, 22.287], [3.028, 9.007, 14.826], [2.809, 1.846, 20.064], [6.868, 7.287, 22.0], [1.292, 9.034, 23.818], [9.662, 7.292, 19.7], [9.349, 9.038, 23.763], [4.098, 5.54, 23.773], [5.108, 1.23, 12.132], [0.419, 2.08, 20.174], [9.921, 7.53, 16.07], [1.537, 2.696, 15.636], [2.929, 5.466, 20.176], [5.177, 9.865, 15.541], [6.61, 2.677, 13.522], [3.712, 7.184, 15.174], [8.722, 0.166, 17.988], [2.346, 0.673, 14.928], [9.376, 3.832, 19.572], [2.669, 1.891, 15.512], [9.665, 8.129, 13.998], [1.131, 2.4, 12.749], [6.381, 9.197, 15.227], [3.572, 5.169, 15.492], [3.097, 9.122, 20.149], [5.892, 1.932, 12.806], [4.049, 9.535, 13.17], [0.31, 9.061, 19.773], [3.916, 2.289, 15.816], [10.1, 1.406, 11.014], [1.54, 1.561, 19.579]]}, "structure_after_r2SCAN": {"cell_angstrom": [10.5, 10.5, 29.0], "elements": "O O Si O O O O Si Si O O Si O O O Si O O Si Si Si O O Si O O O Si O O Si Si O O O O O Si Si O O O Si Si O O Si O O Si O O O O O O O O O Si O Si Si O O O O Si Si O O Si Hf O O O Hf Hf O O O Hf O Hf O Hf Hf O O Hf Hf O O O O Hf O O O O Hf Hf O Hf Hf O O O O O O O O O Hf Hf Hf Hf O O O O O Hf O O Hf O O O O Hf O O O Hf Hf O O O Hf O O O O Ce O O O O O O O Ce B O O B Ce O B O O O Ce B", "tags": "1000101110101100011011011111001100111011010100010001010111100101000010001122121211112122222221222112121221121122111212221221111111121222112212211111111111111111111111", "positions_angstrom": [[1.992, 4.14, 11.013], [0.514, 7.755, 7.973], [7.578, 5.099, 6.012], [5.448, 2.96, 7.366], [0.408, 4.821, 13.014], [6.96, 9.418, 5.794], [8.144, 7.766, 11.594], [9.52, 3.972, 13.129], [2.792, 0.436, 9.471], [1.35, 4.02, 5.427], [10.535, 8.572, 11.226], [0.034, 3.964, 6.412], [1.446, 1.157, 9.964], [6.102, 9.375, 11.318], [3.249, 5.728, 5.658], [6.077, 6.374, 8.265], [7.47, 6.648, 5.438], [9.812, 6.544, 9.703], [1.734, 3.908, 12.6], [3.808, 7.034, 6.422], [5.464, 5.961, 11.294], [8.19, 4.848, 13.404], [5.039, 7.69, 5.593], [8.787, 1.221, 16.671], [2.982, 4.262, 13.513], [8.561, 9.005, 9.35], [7.274, 1.377, 16.127], [6.648, 4.376, 13.426], [6.71, 7.757, 7.698], [0.316, 5.029, 7.603], [7.993, 0.045, 9.186], [4.759, 10.171, 11.755], [4.504, 6.445, 7.796], [2.979, 3.756, 7.499], [1.625, 5.519, 16.115], [3.65, 10.236, 10.625], [0.834, 3.931, 18.003], [4.164, 3.02, 8.323], [9.254, 7.937, 10.421], [1.82, 8.754, 13.314], [4.05, 3.232, 5.175], [2.028, 5.962, 9.228], [5.555, 2.891, 5.76], [0.3, 8.871, 12.841], [9.461, 0.794, 8.606], [3.743, 1.508, 8.731], [9.966, 0.881, 7.076], [8.002, 0.797, 10.594], [0.534, 10.145, 6.764], [2.902, 4.169, 5.907], [2.411, 9.718, 8.503], [6.194, 6.23, 9.859], [6.595, 4.036, 5.247], [5.962, 4.559, 11.95], [0.008, 2.388, 6.8], [5.868, 8.562, 19.365], [5.812, 4.776, 14.688], [3.869, 6.058, 11.07], [5.844, 7.033, 12.426], [0.559, 6.25, 8.614], [9.084, 4.483, 5.846], [6.818, 8.318, 12.36], [1.488, 8.949, 7.417], [4.185, 4.046, 9.581], [8.576, 0.774, 6.266], [6.12, 1.372, 5.584], [6.996, 5.216, 7.547], [7.029, 0.372, 6.52], [3.001, 5.052, 10.161], [2.605, 8.134, 6.531], [6.599, 0.377, 8.145], [6.583, 7.89, 6.074], [2.133, 9.012, 18.222], [10.422, 0.014, 12.833], [6.819, 5.479, 23.721], [1.9, 0.231, 21.915], [4.713, 0.084, 19.515], [3.011, 8.978, 22.197], [9.812, 0.563, 15.592], [9.677, 3.729, 21.716], [9.485, 5.535, 15.918], [4.629, 7.06, 19.646], [8.542, 9.075, 20.044], [4.528, 3.88, 19.373], [4.377, 1.981, 23.685], [0.621, 1.238, 14.33], [0.425, 0.227, 23.302], [4.43, 0.232, 21.721], [9.626, 1.98, 23.676], [3.014, 1.98, 22.206], [8.261, 5.478, 22.193], [9.624, 5.483, 23.672], [6.82, 8.974, 23.722], [3.843, 10.318, 17.762], [1.568, 1.979, 23.729], [5.676, 0.225, 23.306], [4.428, 3.728, 21.722], [8.799, 7.478, 17.919], [1.749, 8.919, 16.202], [7.146, 3.726, 21.914], [1.96, 5.611, 18.331], [5.674, 7.226, 23.299], [9.812, 2.96, 14.395], [5.675, 3.727, 23.307], [8.263, 1.978, 22.199], [0.568, 5.604, 19.828], [0.804, 7.292, 17.967], [1.897, 3.729, 21.916], [3.61, 4.447, 17.689], [9.343, 2.668, 17.168], [9.675, 7.227, 21.71], [7.147, 0.227, 21.912], [7.418, 8.81, 16.155], [6.943, 8.95, 13.83], [10.679, 3.984, 16.142], [0.422, 3.728, 23.305], [5.428, 1.038, 16.772], [3.011, 5.48, 22.199], [1.567, 5.481, 23.723], [9.679, 0.232, 21.714], [6.38, 0.18, 18.343], [4.425, 7.226, 21.715], [6.82, 1.975, 23.725], [7.502, 9.013, 18.252], [8.585, 1.898, 20.075], [5.148, 2.181, 18.551], [9.996, 0.283, 19.675], [1.427, 0.542, 18.554], [5.704, 5.425, 19.316], [8.537, 5.558, 20.067], [3.36, 7.268, 18.119], [0.422, 7.228, 23.297], [9.277, 3.153, 11.748], [1.894, 7.229, 21.905], [4.377, 8.976, 23.672], [8.261, 8.977, 22.191], [3.23, 8.995, 14.733], [3.062, 1.757, 19.958], [7.145, 7.228, 21.904], [1.569, 8.975, 23.722], [9.905, 7.237, 19.61], [9.626, 8.979, 23.667], [4.375, 5.481, 23.677], [5.278, 1.3, 11.854], [0.674, 2.034, 20.069], [10.115, 7.489, 16.005], [1.729, 2.681, 15.519], [3.187, 5.422, 20.071], [5.353, 9.8, 15.506], [6.749, 2.646, 13.377], [3.86, 7.153, 14.988], [8.944, 0.099, 17.898], [2.538, 0.653, 14.872], [9.606, 3.767, 19.48], [2.871, 1.88, 15.424], [9.896, 8.077, 13.904], [1.237, 2.338, 12.654], [6.563, 9.174, 15.167], [3.733, 5.115, 15.418], [3.348, 9.05, 20.044], [6.049, 1.966, 12.582], [4.257, 9.717, 13.145], [0.568, 9.008, 19.68], [4.111, 2.274, 15.741], [10.133, 1.402, 11.003], [1.788, 1.501, 19.473]]}, "run_times": ["melt and quench of 2 cells with the learned potential PET-MAD, 64 runs (166 atoms): 3,548 to 6,232 s each on 4 vCPUs (AMD EPYC, Intel Xeon).", "r²SCAN relaxation, 127 runs (166 atoms): 503 to 9,206 s each on 16 vCPUs (AMD EPYC, Intel Xeon).", "HSE06 single point, 4 runs (166 atoms): 653 to 1,732 s each on 16 vCPUs (AMD EPYC, Intel Xeon)."]}